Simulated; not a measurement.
{"formula": "Y3FeAl3Ge2", "space_group": "P-62m", "property": "altermagnetism and spin splitting", "method": {"name": "r²SCAN", "program": "dft", "known_error": "Its classing of a given order agreed with a second analysis for all 137 antiferromagnets in our tests, so it is as sure as the calculated order and structure."}, "notes": ["The remaining notes are on the crystal's structure and ground state.", "r²SCAN can give a metal moments that are too large, or that the real one lacks, and can choose the wrong order."], "values": {"is_altermagnet": false, "largest_spin_moment_within_a_sphere_μB": 2.09}, "structure": {"cell": {"a": 6.966, "c": 4.176}, "sites": [["Y", "3f", 0.4087, 0, 0], ["Fe", "1a", 0, 0, 0], ["Al", "3g", 0.775, 0, 0.5], ["Ge", "2d", "1/3", "2/3", 0.5]], "relaxed_in": "r²SCAN", "starting_structure": "a calculated one from the Alexandria database"}, "ground_state": {"method": "r²SCAN", "program": "dft", "energy_above_hull_meV_per_atom": 0, "magnetic_order": "antiferromagnetic"}, "notes_on_the_results": {"notes": ["In the calculated order, spins are opposed in all of the Fe–Fe pairs at 4.18 Å. The real crystal's pattern can be another.", "It isn't an altermagnet, since a translation takes one spin's atoms to the other's, which makes the two spins' bands the same at every k-point. None of the orders that were searched is one."]}}